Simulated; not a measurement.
{"formula": "RhPt12Sn3", "space_group": "P4/mmm", "property": "Bader charges", "method": {"name": "r²SCAN, with Bader's analysis of the density", "program": "our DFT code", "known_error": "In our tests on over 100 crystals, our DFT code's and VASP's mean charges of an element differed by 0.01 e in the median, and by about 0.3 e at most, in perchlorates, where our DFT code's match a calculation with all the electrons."}, "notes": ["Sites are numbered by element in the order of the structure's list, and are given only where an element's atoms differ by 0.05 e or more.", "A Bader charge is not an oxidation state: in a salt it's usually smaller, and in an alloy it also counts how the atoms share the space.", "Our own script averages the atoms' charges, and gives any maximum of the density on a bond between two like atoms of a non-metal or metalloid to those atoms.", "Electrons between the atoms, as in an electride, count as an atom's unless the density has a maximum there.", "The values leave out spin–orbit coupling.", "The remaining notes are on the crystal's structure and ground state.", "A non-collinear magnetic order, of which none was calculated, may be lower.", "The magnetic orders were compared without spin–orbit coupling, which is strong on Rh, and can change which is lowest.", "r²SCAN can give a metal moments that are too large, or that the real one lacks, and can choose the wrong order."], "values": {"mean_charges_e": {"Rh": 0.35, "Pt": -0.34, "Sn": 1.24}, "charges_of_unlike_sites_e": {"Pt1": -0.11, "Pt2": -0.43, "Pt3": -0.42, "Pt4": -0.27, "Pt5": -0.4}, "mean_basin_volumes_Å3": {"Rh": 13.7, "Pt": 16.8, "Sn": 13.5}}, "structure": {"cell": {"a": 3.994, "c": 16.059}, "sites": [["Rh", "1a", 0, 0, 0], ["Pt", "1c", 0.5, 0.5, 0], ["Pt", "1d", 0.5, 0.5, 0.5], ["Pt", "2h", 0.5, 0.5, 0.248], ["Pt", "4i", 0, 0.5, 0.1203], ["Pt", "4i", 0, 0.5, 0.3735], ["Sn", "1b", 0, 0, 0.5], ["Sn", "2g", 0, 0, 0.2446]], "relaxed_in": "r²SCAN", "starting_structure": "a calculated one from the Alexandria database"}, "ground_state": {"method": "r²SCAN", "program": "our DFT code", "energy_above_hull_meV_per_atom": 35, "magnetic_order": "ferromagnetic"}, "run_times": {"this_property": ["Our DFT code, r²SCAN single point with Bader charges (16 atoms, 972 k-points, spin-polarised): 1.7 min on 16 vCPUs (Intel Xeon)."]}}